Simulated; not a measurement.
{"formula": "LaHgGe", "space_group": "C2/m", "property": "optical response and colour of a metal", "method": {"name": "r²SCAN", "program": "dft", "known_error": "In our tests on 21 metals, its reflectance near 633 nm missed the measured one by 4 percentage points in the median, but by 19 to 28 in copper, TiN and AuAl₂, and in an earlier test by 38 in VN."}, "notes": ["The spectrum is that of independent particles, without local fields or spin–orbit coupling. The free electrons' damping isn't calculated, but taken as 0.1 eV. The transitions between bands are smeared by 0.1 eV, and their lifetimes, which would smooth peaks and dips, are left out.", "A reflectance is a flat surface's at normal incidence, and the colour is that of its mirror reflection in daylight. They and ε are means over polarisations. The film is free-standing and has that mean ε, and the sunlight is AM1.5G. The sphere is far smaller than the wavelength, and a value for a range is a mean over photon energy. The dip is the lowest clear local minimum from 390 to 750 nm, and its place is only rough.", "r²SCAN misplaces the f levels of La, so the transitions from or to them are unreliable.", "The lowest plasmon is taken as the first energy at which ε₁ rises through zero with an ε₂ under 2, or under 5 if that zero is sharp. The strongest peak of energy loss can lie far higher. Over 8 eV ε₁ often grazes zero, so the plasmon can be many eV wide, and another zero could have counted. Its energy hasn't been tested against measurement."], "values": {"unscreened_plasma_energy_of_free_electrons_eV": 3.11, "least_unscreened_plasma_energy_over_polarisations_eV": 2.54, "polarisation_of_plasmon_and_onset": "in the direction in which the crystal conducts best", "lowest_plasmon_eV": 11.98, "interband_onset_eV": null, "reflectance_percent": {"450 nm": 45, "550 nm": 44, "633 nm": 45, "650 nm": 45}, "permittivity_at_633_nm": {"ε1": 2.9, "ε2": 13}, "dip_in_reflectance": {"wavelength_nm": 520, "reflectance_percent": 43}, "interband_ε2": {"0.5 eV": 42, "0.75 eV": 32, "1 eV": 34, "1.25 eV": 27, "1.5 eV": 23, "2 eV": 13, "3 eV": 16, "5 eV": 9.0}, "colour_CIELAB": {"L*": 72, "a*": 2, "b*": -2, "C*": 3}, "sunlight_absorbed_by_an_opaque_piece_percent": 48, "daylight_through_a_10_nm_film_percent": 31, "width_of_hyperbolic_range_eV": 0.0, "absorption_of_a_small_sphere_in_water_um2_per_um3": {"400 to 700 nm": 15, "700 to 1350 nm": 6.1}, "mean_interband_ε2_from_800_to_2500_nm": 31}, "structure": {"cell": {"a": 16.899, "b": 4.593, "c": 4.123, "beta": 103.28}, "sites": [["La", "4i", 0.1022, 0, 0.3457], ["Hg", "4i", 0.2822, 0, 0.1983], ["Ge", "4i", 0.4522, 0, 0.2092]], "relaxed_in": "r²SCAN", "starting_structure": "a calculated one from the Alexandria database"}, "ground_state": {"method": "r²SCAN", "program": "dft", "energy_above_hull_meV_per_atom": 0, "magnetic_order": "none"}, "notes_on_the_results": {"notes": ["The free electrons' plasma energy is 3.11 eV (3.7 at 3° from c, 3.0 along b and 2.5 nearly perpendicular to the bc plane). The plasmon is given for light polarised in the direction in which the crystal conducts best. That polarisation's ε₁ first rises through zero at 0.83 eV, but with an ε₂ of 31 that is too damped to count as a plasmon. The lowest zero that is sharp, or has little loss, is the plasmon at 11.98 eV.", "For light polarised in the direction in which the crystal conducts best, the ε₂ of the transitions between bands is already over 1 at 0.3 eV, the lowest energy that is looked at, so no onset is given. A clear window, in which it stays under 1 just above the plasmon, is looked for only where the plasmon lies under 5 eV.", "At 633 nm, by axis, ε is −1.5 + 15i at 28° from c, 2.1 + 10i along b and 8.0 + 15i at 41° from a. Depending on the polarisation, the reflectance runs from 39 to 51%, a contrast of 12 points.", "The absorption of a small sphere of it in water has no strong, clear peak between 0.5 and 5 eV, but rises to 58 μm² per μm³ by 5 eV. The sphere's plasmon needs ε₁ near −3.5 and a small ε₂.", "From 1.05 eV to 2.20 eV, ε₁ is negative for one polarisation and positive for another, and that is the widest of several such stretches. But to count as hyperbolic it has to be larger in size than ε₂ in both, and no such range is 0.05 eV wide. Within that stretch it comes nearest at 1.71 eV, where ε is −7.3 + 19i at 36° from c and 6.0 + 15i at 49° from a."]}, "run_times": {"this_property": ["r²SCAN single point with independent-particle optics (6 atoms, 392 k-points, 196-point k-mesh for the optics, 114 bands, k·p interpolation between the k-points): 2.1 min on 4 vCPUs (Intel Xeon)."]}}